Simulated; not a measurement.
{"formula": "CdMnV2O7", "space_group": "C2", "property": "relaxed structure and formation energy", "method": {"name": "r²SCAN+U (U = 1.7 eV on Mn and 1 eV on V)", "program": "dft", "known_error": "On oxides and halides with a U in our tests, it missed measured formation enthalpies by 0.03 eV per atom and volumes by 1% on average. Its competing phases and elements may have used any of our builds. Put on one zero, their energies agreed within 0.13 meV per atom in nine of ten, but about one magnetic run in fifty ended in another state."}, "notes": ["A learned potential took the relaxation's first steps, and DFT finished it. No distortion of lower symmetry was looked for, except any that an order of spins or orbitals brings, so the crystal may be unstable against one.", "The hull is built from a list of measured and predicted phases of these elements, in the same method. Most of those were relaxed by a learned potential and then loosely by DFT, which in a few left the potential's cell as it was.", "The energies of the metals with a U, and of O₂, F₂ and Cl₂, each have a shift that is fitted to measured formation enthalpies.", "A label such as O1 counts that element's sites, in the structure's order.", "The formation energy is relative to hcp Cd, Mn's fitted energy, V's fitted energy and O₂'s fitted energy.", "Our list of phases has no other structure of this formula, so none was compared.", "Its gap is called direct or indirect in the zone of the magnetic cell, which is twice as large as the crystal's primitive cell and folds its bands.", "In our tests on oxides of divalent Mn or Ni, the gap in r²SCAN with a U was mostly too narrow, by up to 1.8 eV.", "r²SCAN+U can choose the wrong magnetic order, or give one to a crystal that really has none."], "values": {"formation_energy_eV_per_atom": -2.204, "energy_above_hull_meV_per_atom": 1, "band_gap_eV": 2.0, "gap_is_direct": false, "least_direct_gap_eV": 2.06, "density_g_per_cm3": 4.3, "volume_Å3_per_atom": 13.39, "magnetic_order": "antiferromagnetic", "kind_of_order_is_decided_in_this_method": true, "net_moment_μB_per_formula_unit": 0.0, "dimensions_of_bonding": 3, "is_polar": true, "nearest_neighbours_Å": {"V–O": 1.69, "Mn–O": 2.14, "Cd–O": 2.22}, "neighbours": {"Cd": "6 O (2 at 2.22, 2 at 2.26 and 2 at 2.50 Å)", "Mn": "6 O (2 at 2.14, 2 at 2.18 and 2 at 2.20 Å)", "V": "4 O (1 at 1.69, 2 at 1.71 and 1 at 1.76 Å) [VO₄ tetrahedron, angles 104 to 114°]", "O1": "2 V at 1.76 Å (164° apart)", "O2 and O3": "1 V at 1.69 to 1.71 Å, 1 Mn at 2.14 to 2.18 Å and 1 Cd at 2.26 to 2.50 Å", "O4": "1 V at 1.71 Å, 1 Mn at 2.20 Å and 1 Cd at 2.22 Å"}, "shortest_distances_of_other_pairs_Å": {"Cd–Mn": 3.4, "Mn–V": 3.46, "Cd–V": 3.46, "V–V": 3.49}, "lowest_mixture_of_other_formulas": [{"formula": "Cd2V2O7", "space_group": "C2/m", "share_of_atoms": 0.5, "formation_energy_eV_per_atom": -2.081, "structure_is_from": "the Materials Project"}, {"formula": "Mn2V2O7", "space_group": "C2/m", "share_of_atoms": 0.5, "formation_energy_eV_per_atom": -2.33}], "energy_above_that_mixture_meV_per_atom": 1}, "structure": {"cell": {"a": 6.913, "b": 8.828, "c": 4.96, "beta": 103.27}, "sites": [["Cd", "2a", 0, 0, 0], ["Mn", "2a", 0, 0.3853, 0], ["V", "4c", 0.2284, 0.7026, 0.4069], ["O", "2b", 0, 0.7295, 0.5], ["O", "4c", 0.1006, 0.1985, 0.284], ["O", "4c", 0.2161, 0.5393, 0.2262], ["O", "4c", 0.2471, 0.3553, 0.7945]], "relaxed_in": "r²SCAN+U (U = 1.7 eV on Mn and 1 eV on V)", "before_relaxation": {"source": "a calculated one from the Open Quantum Materials Database", "space_group": "C2", "cell": {"a": 6.933, "b": 8.761, "c": 4.9, "beta": 102.55}, "sites": [["Cd", "2a", 0, 0, 0], ["Mn", "2a", 0, 0.393, 0], ["V", "4c", 0.2299, 0.711, 0.4104], ["O", "2b", 0, 0.7503, 0.5], ["O", "4c", 0.0991, 0.2029, 0.2772], ["O", "4c", 0.212, 0.5436, 0.2295], ["O", "4c", 0.2395, 0.3665, 0.7942]]}}, "notes_on_the_results": {"notes": ["Through its 6 O, Cd shares edges with 3 Mn, and corners with 6 V. Through its 6 O, Mn shares edges with 3 Cd, and corners with 6 V. Through its 4 O, V shares corners with 3 Cd, 3 Mn and 1 V (V–O–V 164°).", "Occupations of the d shells' natural orbitals, out of 1 for each spin, with U = 1.7 eV on Mn and 1 eV on V: Mn, majority 0.99 × 3, 0.97, 0.96 and minority 0.09, 0.08, 0.03 × 3; V, majority 0.36 × 2, 0.32, 0.30, 0.29 and minority 0.36, 0.35, 0.31, 0.29, 0.27."]}, "run_times": {"relaxation_and_ground_state": ["The learned potential PET-OMat, first guess at the structure, which DFT may not use (11 atoms): 10 s on 4 vCPUs (AMD EPYC).", "r²SCAN+U single point, 8 runs (spin-polarised): from 14 s (11 atoms, 48 k-points, light settings) to 40 s (22 atoms, 24 k-points, light settings) on 4 vCPUs (Intel Xeon), summing to 3.5 min.", "r²SCAN+U single point, 5 runs (spin-polarised): from 5 s (22 atoms, 24 k-points, light settings) to 29 s (22 atoms, 144 k-points) on 16 vCPUs, summing to 82 s.", "r²SCAN+U relaxation (11 atoms, 60 k-points, spin-polarised, 6 steps): 17 s on 16 vCPUs (Intel Xeon).", "r²SCAN+U single point with band energies, 3 runs (22 atoms, 144 k-points, spin-polarised): from 47 s (bands at 53 k-points) to 78 s (bands at 75 k-points) on 16 vCPUs (Intel Xeon), summing to 2.9 min.", "Together these used 88 vCPU-minutes."]}}